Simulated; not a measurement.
{"formula": "La2PdP2", "space_group": "P6_3/mmc", "property": "electric field gradients and quadrupole couplings", "method": {"name": "r²SCAN", "program": "dft", "known_error": "In our tests on 74 crystals, 83 quadrupole couplings of various elements lay typically 10% from the measured ones, and within 25% four times in five, though small ones can be far off."}, "notes": ["The gradients are for atoms at rest. Vzz is the tensor's principal value of largest size. A coupling is the size of eQVzz/h, for the isotope's tabulated quadrupole moment Q (Stone, IAEA, INDC(NDS)-0833, 2021). A site's number counts its element's sites in the structure's order."], "caution": "Some of these results are doubtful; see the notes after them.", "structure": {"cell": {"a": 4.28, "c": 15.035}, "sites": [["La", "4f", "1/3", "2/3", 0.6169], ["Pd", "2b", 0, 0, 0.25], ["P", "2a", 0, 0, 0], ["P", "2c", "1/3", "2/3", 0.25]], "relaxed_in": "r²SCAN", "starting_structure": "a calculated one, made by putting other elements into a structure from the Materials Project or the Crystallography Open Database and relaxing it with the learned potential PET-OMat"}, "values": {"sites": {"La": {"Vzz_1e21_V_per_m2": -1.48, "asymmetry": 0.0, "Vzz_axis": "along c", "isotope": "139La", "quadrupole_coupling_size_MHz": 7.35, "highest_NQR_line_MHz": 1.58}, "Pd": {"Vzz_1e21_V_per_m2": null}, "P1": {"Vzz_1e21_V_per_m2": 0.24, "asymmetry": 0.0}, "P2": {"Vzz_1e21_V_per_m2": -4.04, "asymmetry": 0.0}}}, "ground_state": {"method": "r²SCAN", "program": "dft", "energy_above_hull_meV_per_atom": 1, "magnetic_order": "none"}, "notes_on_the_results": {"notes": ["In 10²¹ V/m², Vzz comes out as +18.7 (asymmetry 0.00) at Pd. That isn't given as a value, since it's what is left of large parts that cancel, on which our codes have disagreed.", "At P1 and P2, a coarser mesh of k-points may change the gradient by up to a quarter, or by 0.04 × 10²¹ V/m² where it is small."]}, "run_times": {"this_property": ["r²SCAN single point with electric field gradients, 2 runs (10 atoms): 8 s (1,125 k-points) and 12 s (2,166 k-points) on 16 vCPUs (AMD EPYC)."]}}